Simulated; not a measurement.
{"formula": "K3CuH4", "space_group": "Pmmn", "property": "spin–orbit splittings at the band edges", "method": {"name": "r²SCAN with spin–orbit coupling", "program": "dft", "known_error": "In our tests on 11 semiconductors with no atom heavier than tellurium, r²SCAN's split-off energies were typically 5% under the measured ones (in Carrier and Wei, arXiv:cond-mat/0403409), while its gaps are usually too narrow, and its spin splittings have had only one test against measurement (Sakano et al., arXiv:1205.3005)."}, "notes": ["The bands, and so the gap, were made self-consistent with spin–orbit coupling, with no atom moved.", "The crystal has an inversion, which with time reversal keeps every level twofold, so no band's spins are split.", "Coordinates of k are in the reciprocal axes of the conventional cell.", "The remaining notes are on the crystal's structure and ground state.", "The gap in r²SCAN is typically 20 to 30% too narrow, by our tests."], "values": {"r²SCAN_gap_without_the_coupling_eV": 2.65, "r²SCAN_gap_with_the_coupling_eV": 2.64, "valence_top_at": "Γ", "conduction_bottom_at": "near k = (0, 0, 0.21)", "valence_spin_splitting_meV": 0, "valence_spin_splitting_coefficient_α_eV_Å": 0, "conduction_spin_splitting_meV": 0, "conduction_spin_splitting_coefficient_α_eV_Å": 0}, "structure": {"origin_choice": 2, "cell": {"a": 5.624, "b": 8.449, "c": 5.806}, "sites": [["K", "2a", 0.25, 0.25, 0.1358], ["K", "4e", 0.25, 0.0024, 0.6869], ["Cu", "2b", 0.25, 0.75, 0.2831], ["H", "4e", 0.25, 0.5812, 0.146], ["H", "4f", 0.521, 0.25, 0.5338]], "relaxed_in": "r²SCAN", "starting_structure": "a calculated one from the Alexandria database"}, "ground_state": {"method": "r²SCAN", "program": "dft", "energy_above_hull_meV_per_atom": 16, "magnetic_order": "none"}, "notes_on_the_results": {"notes": ["Without the coupling, neither edge is a threefold level that lies clear of the other bands, so no split-off energy is given."]}, "run_times": {"this_property": ["r²SCAN+SOC single point with band energies (16 atoms, 36 k-points, with a search for the band edges over many further k-points): 17 s on 16 vCPUs (Intel Xeon)."]}}